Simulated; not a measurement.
{"formula": "Os2B3", "space_group": "P6_3/mmc", "property": "Bader charges", "method": {"name": "r²SCAN, with Bader's analysis of the density", "program": "our DFT code", "known_error": "In our tests on over 100 crystals, our DFT code's and VASP's mean charges of an element differed by 0.01 e in the median, and by about 0.3 e at most, in perchlorates, where our DFT code's match a calculation with all the electrons."}, "notes": ["Sites are numbered by element in the order of the structure's list, and are given only where an element's atoms differ by 0.05 e or more.", "A Bader charge is not an oxidation state: in a salt it's usually smaller, and in an alloy it also counts how the atoms share the space.", "Our own script averages the atoms' charges, and gives any maximum of the density on a bond between two like atoms of a non-metal or metalloid to those atoms.", "Electrons between the atoms, as in an electride, count as an atom's unless the density has a maximum there.", "The values leave out spin–orbit coupling."], "values": {"mean_charges_e": {"Os": 0.05, "B": -0.03}, "charges_of_unlike_sites_e": {"B1": -0.07, "B2": -0.01}, "mean_basin_volumes_Å3": {"Os": 14.0, "B": 6.6}}, "structure": {"cell": {"a": 2.928, "c": 12.87}, "sites": [["Os", "4f", "1/3", "2/3", 0.6399], ["B", "2c", "1/3", "2/3", 0.25], ["B", "4f", "1/3", "2/3", 0.031]], "relaxed_in": "r²SCAN", "starting_structure": "a calculated one from the Materials Project"}, "ground_state": {"method": "r²SCAN", "program": "our DFT code", "energy_above_hull_meV_per_atom": 0, "magnetic_order": "none"}, "run_times": {"this_property": ["Our DFT code, r²SCAN single point with Bader charges (10 atoms, 1,156 k-points): 29 s on 4 vCPUs (AMD EPYC)."]}}